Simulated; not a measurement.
{"formula": "NaRhF4", "space_group": "P2_1/c", "property": "effective masses", "method": {"name": "r²SCAN without spin–orbit coupling or phonons, as the bare bands' conductivity masses, averaged over each edge's carriers at 300 K", "program": "The DFT code and BoltzTraP2 26.3.1"}, "notes": ["A carrier's mass is the harmonic mean over directions.", "The distance to the next band is the least at one k-point, among the states within 0.1 eV of the edge.", "Values are capped at 50 mₑ. A heavier mass is only rough, and the interpolation's noise can make it far too light.", "Coordinates of k are in the reciprocal axes of the conventional cell.", "The remaining notes are on the crystal's structure and ground state.", "In our tests on compounds of Rh, Ir, Pd, Pt or Au with oxygen or a halogen, the gap in r²SCAN was typically 30 to 50% narrower than HSE06's, which may itself be too wide."], "caution": "Some of these results are doubtful; see the notes after them.", "values": {"electron_mass_mₑ": 4.1, "electron_masses_by_direction_mₑ": {"along b": 2.6, "along c": 2.9, "normal to the bc plane": "over 50"}, "electron_density_of_states_mass_mₑ": 7.4, "effective_density_of_conduction_states_at_300_K_per_cm3": 5e+20, "conduction_bottom_at": "Γ", "distance_to_the_next_conduction_band_eV": 0.96, "hole_mass_mₑ": 11, "hole_masses_by_direction_mₑ": {"at 13° from c": 9.2, "along b": 9.3, "at 13° from the normal to the bc plane": 15}, "hole_density_of_states_mass_mₑ": 17, "effective_density_of_valence_states_at_300_K_per_cm3": 1.8e+21, "valence_top_at": "near k = (0.5, 0.12, −0.12)", "distance_to_the_next_valence_band_eV": 0.0}, "structure": {"cell": {"a": 5.678, "b": 4.966, "c": 5.255, "beta": 97.45}, "sites": [["Na", "2a", 0, 0, 0], ["Rh", "2d", 0.5, 0, 0.5], ["F", "4e", 0.1833, 0.1393, 0.3772], ["F", "4e", 0.3776, 0.6728, 0.3008]], "relaxed_in": "r²SCAN", "starting_structure": "a calculated one from the Open Quantum Materials Database"}, "ground_state": {"method": "r²SCAN", "program": "dft", "energy_above_hull_meV_per_atom": 12, "magnetic_order": "none"}, "notes_on_the_results": {"notes": ["Electrons, whose edge lies at Γ: 2.57 mₑ along b, 2.90 along c and 1700 normal to the bc plane, with a harmonic mean of 4.08. Their density-of-states mass, with all bands and valleys, is 7.39 mₑ. At the edge's own wavevector, the next band lies 1.11 eV higher. Among the states within 0.1 eV of the edge, that vertical distance falls to about 0.96 eV.", "HSE06 puts the conduction bottom at zone-boundary point k = (0.5, 0, 0), so the electrons' masses may differ from these.", "HSE06 puts the valence top at zone-boundary point k = (0.5, 0, 0), so the holes' masses may differ from these.", "The gap of these bands, 1.41 eV, is well under HSE06's with spin–orbit coupling, 3.11, but HSE06 can overstate the gaps of such compounds, so either may be the nearer.", "The remaining notes are on the crystal's structure and ground state.", "The crystal lies 12 meV per atom above another structure of this formula, one built by analogy with a form of NaSbF₄, in space group P2_1/c too but with its atoms arranged differently."], "on_the_method": {"known_error": "We have no test on bands as narrow as its electrons' and holes', whose masses depend strongly on the functional, and whose real carriers often hop as small polarons."}}, "run_times": {"this_property": ["r²SCAN single point with band energies, 3 runs (12 atoms, 60 k-points): from 7 s (bands at 1 k-point) to 14 s (bands at 109 k-points) on 4 vCPUs (Intel Xeon), summing to 29 s.", "r²SCAN single point with band energies, 3 runs (12 atoms, 60 k-points): from 9 s (bands at 297 k-points) to 19 s (bands at 320 k-points) on 16 vCPUs (Intel Xeon), summing to 40 s.", "BoltzTraP2, band interpolation and Boltzmann transport (12 atoms, 6 bands, 384 irreducible k-points): 10 s on 4 vCPUs (AMD EPYC).", "Together these used 13 vCPU-minutes."]}}